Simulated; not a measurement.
{"formula": "Sc2IrAl3", "space_group": "P6_3/mmc", "property": "plasma frequency and Fermi velocity", "method": {"name": "r²SCAN", "program": "The DFT code and BoltzTraP2 26.3.1", "known_error": "In our tests on 28 metals, its plasma frequencies missed the measured ones by 13% in the median and were mostly too high, most of all in the magnets Fe and FeSn, at 1.7 and 2.6 times the measured."}, "notes": ["BoltzTraP2 interpolated the bands from 100 irreducible k-points. The sums over the Fermi surface are at 300 K, without spin–orbit coupling. The plasma frequency is Drude's, unscreened. All electrons are taken to have one mean free path λ, which isn't calculated. Correlations that make electrons heavier are left out.", "These are the figures of the magnetic order that is given, and can change much with that order."], "caution": "The crystal's structure or ground state is in some doubt; see the notes after the results.", "values": {"plasma_frequency_eV": 2.16, "rms_fermi_velocity_1e5_m_per_s": 3.62, "resistivity_times_mean_free_path_1e-16_ohm_m2": 40.7, "lowest_plasma_frequency_eV": 1.69, "highest_plasma_frequency_eV": 2.87, "resistivity_times_mean_free_path_along_best_axis_1e-16_ohm_m2": 24.5, "resistivity_times_mean_free_path_along_worst_axis_1e-16_ohm_m2": 60.6, "spin_polarisation_of_current_percent": 3}, "structure": {"cell": {"a": 5.286, "c": 8.45}, "sites": [["Sc", "4f", "1/3", "2/3", 0.0564], ["Ir", "2a", 0, 0, 0], ["Al", "6h", 0.8339, 0.6678, 0.25]], "relaxed_in": "r²SCAN", "starting_structure": "a calculated one from the Open Quantum Materials Database"}, "ground_state": {"method": "r²SCAN", "program": "dft", "energy_above_hull_meV_per_atom": 0, "magnetic_order": "ferromagnetic", "kind_of_order_is_decided_in_this_method": false}, "notes_on_the_results": {"notes": ["The plasma frequency is 1.69 eV in the ab plane and 2.87 along c, with a root mean square of 2.16.", "The resistivity times λ is 60.6 × 10⁻¹⁶ Ω m² in the ab plane and 24.5 along c, with a harmonic mean of 40.7.", "The mean plasma frequency is 1.55 eV for the majority spin and 1.50 eV for the minority spin, which add in squares. In these sums the two spins have 0.10 and 0.14 states per eV and atom, with root-mean-square velocities of 4.02 and 3.30 × 10⁵ m/s. With one relaxation time, the current's spin polarisation is 3%, in favour of the majority spin.", "The remaining notes are on the crystal's structure and ground state.", "The magnetic order is undecided, since the lowest states are too close to rank with confidence. DFT often gives a metal weak moments that the real one lacks, so this one's may not be real."]}, "run_times": {"this_property": ["r²SCAN single point with band energies, 3 runs (12 atoms, 600 k-points, spin-polarised): from 16 s (bands at 48 k-points) to 27 s (bands at 320 k-points) on 16 vCPUs (AMD EPYC), summing to 61 s.", "BoltzTraP2, band interpolation and Boltzmann transport, 2 runs (12 atoms): 4 s (12 bands, 48 irreducible k-points) and 4 s (13 bands, 100 irreducible k-points) on 4 vCPUs (Intel Xeon).", "Together these used 17 vCPU-minutes."]}}